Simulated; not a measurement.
{"formula": "MgMn4Cr2O12", "space_group": "C2", "property": "magnetic ordering temperature, exchange couplings and magnons", "method": {"name": "r²SCAN+U+rVV10 (U = 1.7 eV on Mn and 1 eV on Cr) fit to collinear orders' energies, with a classical Monte Carlo", "program": "The DFT code and UppASD 6.0.2", "known_error": "On oxides and fluorides with a U it was mostly too low, and came within a quarter of the measured ordering temperature for 7 of 9 in our first test but only 1 of 11 in a second, where it gave 0.1 to 2 times the measured one, and it was far too high for a ferromagnetic iodide."}, "notes": ["These values belong to the calculated collinear order, which may well not be the real one, and another order would have others.", "The couplings are from the energies of collinear orders, with the relaxed crystal held. 23 runs were made, in cells of up to 38 atoms. The k-meshes have 24 to 50 points.", "The Curie–Weiss temperature is much rougher than an ordering temperature, and can have the wrong sign where couplings compete.", "A coupling's neighbours are the number of such pairs that an atom of its first site has, on average.", "With the same couplings, quantum spins S would have mean-field and Curie–Weiss temperatures (S + 1)/S times as large as these classical ones.", "With a U the couplings and magnons may still be too strong. Classical spins order too low, which can hide that in the temperature.", "An element's sites are numbered as they come in the structure.", "The remaining notes are on the crystal's structure and ground state.", "In our tests on oxides, the gap in r²SCAN with a U missed measured ones by 0.5 eV on average, and was about as often too wide as too narrow.", "r²SCAN+U+rVV10 can choose the wrong magnetic order, or give one to a crystal that really has none."], "caution": "Some of these results are doubtful; see the notes after them.", "structure": {"cell": {"a": 8.642, "b": 4.972, "c": 9.574, "beta": 99.12}, "sites": [["Mg", "2a", 0, 0.0813, 0], ["Mn", "4c", 0.0427, 0.4175, 0.2643], ["Mn", "4c", 0.1248, 0.9147, 0.7358], ["Cr", "4c", 0.2106, 0.9147, 0.2669], ["O", "4c", 0.0192, 0.7597, 0.154], ["O", "4c", 0.1014, 0.5878, 0.6378], ["O", "4c", 0.1337, 0.2393, 0.8465], ["O", "4c", 0.0541, 0.0881, 0.3633], ["O", "4c", 0.2265, 0.5704, 0.3627], ["O", "4c", 0.3174, 0.7499, 0.8461]], "relaxed_in": "r²SCAN+U+rVV10 (U = 1.7 eV on Mn and 1 eV on Cr)", "starting_structure": "a calculated one from the Materials Project"}, "values": {"curie_temperature_K": 52, "mean_field_temperature_K": 129, "curie_weiss_temperature_K": 128, "model_keeps_the_order": true, "magnon_bandwidth_meV": 38, "mean_spins_with_what_they_induce_μB": {"Mn1": 3.0, "Mn2": 3.0, "Cr": 3.0}, "chief_couplings": [{"pair": "Mn2–Cr", "distance_Å": 2.87, "neighbours": 1, "J_meV": 5.9}, {"pair": "Mn2–Cr", "distance_Å": 2.87, "neighbours": 1, "J_meV": 4.7}, {"pair": "Mn2–Cr", "distance_Å": 2.89, "neighbours": 1, "J_meV": 8.4}, {"pair": "Mn1–Mn2", "distance_Å": 2.87, "neighbours": 1, "J_meV": 2.8}, {"pair": "Mn1–Mn2", "distance_Å": 2.89, "neighbours": 1, "J_meV": 8.8}, {"pair": "Mn1–Cr", "distance_Å": 2.88, "neighbours": 1, "J_meV": 11.9}, {"pair": "Mn1–Cr", "distance_Å": 2.88, "neighbours": 1, "J_meV": 4.1}, {"pair": "Mn1–Cr", "distance_Å": 2.88, "neighbours": 1, "J_meV": 3.2}]}, "ground_state": {"method": "r²SCAN+U+rVV10", "program": "dft", "energy_above_hull_meV_per_atom": 90, "magnetic_order": "ferromagnetic", "kind_of_order_is_decided_in_this_method": false}, "notes_on_the_results": {"notes": ["They are fitted to E = −Σ J e·e over pairs of unit vectors, so a positive J favours parallel spins. There are 16 couplings, out to 5.0 Å, which take in those of longer bonds. Of the couplings, 8 are too small to tell from none, and taken as none. The fit has no separate term for 7 bonds within that reach, the shortest at 4.97 Å, so their couplings are either missing or taken in by others. The fit misses the energies by 0.78 meV per spin, where those energies span 26 meV per spin. So large a misfit could hide weak couplings that matter, so the results are rough. One of the orders lies 2.6 meV per spin below the calculated order.", "All of one atom's couplings add up to: Mn1 +30.7, Mn2 +30.6, Cr +38.1 meV.", "In the model this order is stable against every small turn, so no spiral, canting or other order lies lower.", "In one direction its order has next to no stiffness, since its layers or chains are hardly coupled or since couplings cancel, and a lone layer or chain of such spins never quite orders. So the Monte Carlo's figure is only an estimate: the temperature at which the order spreads across the finite sample that was simulated, or across one of its layers. Whether and where the real crystal orders would depend on its anisotropy and on quantum fluctuations, which are left out.", "The magnons are from linear spin-wave theory without anisotropy, and some spins twist almost freely, at least in one direction, so no stiffness is given for the long waves.", "The remaining notes are on the crystal's structure and ground state.", "The crystal's relaxation moved far from the starting structure.", "The magnetic order is undecided, since the lowest states are too close to rank with confidence.", "The gap depends on the order: in r²SCAN+U+rVV10 and on the same k-points, another state, with opposed spins and no net moment, has a gap that is 0.08 eV wider."]}, "run_times": {"this_property": ["r²SCAN+U+rVV10 single point, 23 runs (spin-polarised): from 11 s (19 atoms, 50 k-points) to 34 s (38 atoms, 24 k-points) on 16 vCPUs (AMD EPYC), summing to 6.8 min.", "UppASD, classical Heisenberg Monte Carlo temperature scan with the model's ground state and spin waves (6 spins and 16 couplings per cell, supercells of some thousands of spins): 55 s on 16 vCPUs (AMD EPYC).", "Together these used 2.1 vCPU-hours."]}}